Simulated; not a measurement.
{"formula": "CuInHfTe2Se", "space_group": "Cmcm", "property": "electric field gradients and quadrupole couplings", "method": {"name": "r²SCAN+rVV10", "program": "dft", "known_error": "In our tests on 74 crystals, 83 quadrupole couplings of various elements lay typically 10% from the measured ones, and within 25% four times in five, though small ones can be far off."}, "notes": ["The gradients are for atoms at rest. Vzz is the tensor's principal value of largest size. A coupling is the size of eQVzz/h, for the isotope's tabulated quadrupole moment Q (Stone, IAEA, INDC(NDS)-0833, 2021).", "Spin–orbit coupling is left out, which can move the gradients at and beside In, Hf and Te. In our tests it moved some heavy elements' by next to nothing, and Bi's in Bi₂Se₃ by over half.", "The remaining notes are on the crystal's structure and ground state.", "The ground state's two gaps alone don't show whether spin–orbit coupling has inverted the bands.", "r²SCAN+rVV10 puts Cu's and Ag's filled d levels too high, so such a compound's gap is typically 0.6 to 1.1 eV too narrow, and can close."], "structure": {"cell": {"a": 3.976, "b": 14.861, "c": 10.218}, "sites": [["Cu", "4c", 0, 0.4693, 0.25], ["In", "4c", 0, 0.7329, 0.25], ["Hf", "4a", 0, 0, 0], ["Te", "8f", 0, 0.363, 0.0514], ["Se", "4c", 0, 0.0638, 0.25]], "relaxed_in": "r²SCAN+rVV10", "starting_structure": "a calculated one from the Open Quantum Materials Database"}, "values": {"sites": {"Cu": {"Vzz_1e21_V_per_m2": 1.71, "asymmetry": 0.38, "Vzz_axis": "along c", "isotope": "63Cu", "quadrupole_coupling_size_MHz": 9.09, "highest_NQR_line_MHz": 4.65}, "In": {"Vzz_1e21_V_per_m2": -2.45, "asymmetry": 0.01, "isotope": "115In", "quadrupole_coupling_size_MHz": 45.8, "highest_NQR_line_MHz": 7.63}, "Hf": {"Vzz_1e21_V_per_m2": -8.01, "asymmetry": 0.09, "isotope": "177Hf", "quadrupole_coupling_size_MHz": 653, "highest_NQR_line_MHz": 140}, "Te": {"Vzz_1e21_V_per_m2": 8.51, "asymmetry": 0.25}, "Se": {"Vzz_1e21_V_per_m2": -3.65, "asymmetry": 0.74}}}, "ground_state": {"method": "r²SCAN+rVV10", "program": "dft", "energy_above_hull_meV_per_atom": 87, "magnetic_order": "none"}, "notes_on_the_results": {"notes": ["By Löwdin's projections, Cu's d orbitals hold 9.77 electrons, and dxy + dx²−y² − (dxz + dyz)/2 − dz² is +0.04, with z along the axis of Vzz. These counts move charge from anions to cations, so they compare only between sites with like neighbours, and to about 0.03 electron. A positive imbalance makes Vzz more positive, but uneven p orbitals, which aren't counted, often outweigh it."]}, "run_times": {"this_property": ["r²SCAN+rVV10 single point with electric field gradients (12 atoms, 144 k-points): 36 s on 4 vCPUs (AMD EPYC).", "r²SCAN+rVV10 single point (12 atoms, 144 k-points): 50 s on 4 vCPUs (AMD EPYC).", "Together these used 5.7 vCPU-minutes."]}}